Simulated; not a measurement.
{"formula": "Na3Mn2SbO6", "space_group": "C2/m", "property": "band gap and magnetic moments under pressure", "method": {"name": "r²SCAN+U (U = 1.7 eV on Mn), from cells of slightly less and more volume with the shape and atoms relaxed, at 0 K", "program": "dft", "known_error": "In our tests of r²SCAN on nine mostly stiff crystals without moments, the gap's dE/d ln V was on average 1.0 eV from the measured one and its dE/dP 7 meV per GPa, though a soft crystal's error per GPa can be many times that, and those tests say nothing of a magnet's slopes."}, "notes": ["The slopes leave out spin–orbit coupling, which can change them.", "The remaining notes are on the crystal's structure and ground state.", "In our tests on oxides of divalent Mn or Ni, the gap in r²SCAN with a U was mostly too narrow, by up to 1.8 eV.", "r²SCAN+U can choose the wrong magnetic order, or give one to a crystal that really has none."], "structure": {"cell": {"a": 5.502, "b": 9.498, "c": 5.689, "beta": 109.13}, "sites": [["Na", "2a", 0, 0, 0], ["Na", "4g", 0, 0.3285, 0], ["Mn", "4h", 0, 0.1663, 0.5], ["Sb", "2d", 0, 0.5, 0.5], ["O", "4i", 0.2651, 0, 0.7063], ["O", "8j", 0.2224, 0.3471, 0.7102]], "relaxed_in": "r²SCAN+U (U = 1.7 eV on Mn)", "starting_structure": "a measured one from the Crystallography Open Database"}, "values": {"gap_slope_with_pressure_meV_per_GPa": 19.6, "gap_slope_with_log_volume_eV": -1.95, "least_direct_gap_slope_with_log_volume_eV": -1.96, "log_moment_slope_with_log_volume": 0.07, "hydrostatic_bulk_modulus_GPa": 99.2}, "ground_state": {"method": "r²SCAN+U", "program": "dft", "energy_above_hull_meV_per_atom": 0, "band_gap_eV": 1.81, "band_gap_with_spin_orbit_eV": 1.81, "magnetic_order": "antiferromagnetic"}, "notes_on_the_results": {"notes": ["With 2% less and more volume (steps of 0.02 in ln V), and the shape and atoms relaxed, in the same magnetic order, the pressure changes by +2.07 and −1.89 GPa, which is a bulk modulus of 99.2 GPa. Each 1% of volume changes a by 0.27%, b by 0.27% and c by 0.45%, and the angles too.", "The r²SCAN+U gap changes by +40 meV when squeezed and by −38 meV when stretched, so dE/d ln V is −1.95 eV and dE/dP is 19.6 meV per GPa.", "The gap stays direct, so the least direct gap has nearly the same slope.", "The integral of the spin density's size, which is 0.80 μB per atom, changes by −0.15% when squeezed and by +0.15% when stretched, so d ln m/d ln V is 0.07."]}, "run_times": {"this_property": ["r²SCAN+U relaxation in a fixed cell, 7 runs (12 atoms, 256 k-points, spin-polarised): from 21 s (1 step) to 79 s (5 steps) on 16 vCPUs (AMD EPYC), summing to 4.9 min.", "r²SCAN+U single point with band energies, 3 runs (12 atoms, 256 k-points, bands at 81 k-points, spin-polarised): 21 to 40 s each on 16 vCPUs (AMD EPYC), summing to 83 s.", "Together these used 1.7 vCPU-hours."]}}